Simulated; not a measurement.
{"formula": "Cu2Zn8Ga", "space_group": "C2/m", "property": "relaxed structure and formation energy", "method": {"name": "r²SCAN", "program": "dft", "known_error": "On alloys and other crystals with few anions or none in our tests, it missed measured formation enthalpies by 0.05 eV per atom and volumes by 1.5% on average. Its competing phases and elements may have used any of our builds. Put on one zero, their energies agreed within 0.13 meV per atom in nine of ten, but about one magnetic run in fifty ended in another state."}, "notes": ["A learned potential took the relaxation's first steps, and DFT finished it. No distortion of lower symmetry was looked for, except any that an order of spins or orbitals brings, so the crystal may be unstable against one.", "The hull is built from a list of measured and predicted phases of these elements, in the same method. Most of those were relaxed by a learned potential and then loosely by DFT, which in a few left the potential's cell as it was.", "In our tests the cohesive energies of 22 transition metals missed by 0.4 eV per atom on average, and a compound carries its elements' errors in proportion.", "The states at the Fermi level are averaged over about 0.1 eV.", "A label such as Zn1 counts that element's sites, in the structure's order.", "The formation energy is relative to fcc Cu, hcp Zn and α-Ga.", "Our list of phases has no other structure of this formula, so none was compared."], "values": {"formation_energy_eV_per_atom": 0.055, "energy_above_hull_meV_per_atom": 121, "cohesive_energy_eV_per_atom": 1.98, "band_gap_eV": 0.0, "states_at_fermi_level_per_eV_per_atom": 0.19, "unenhanced_sommerfeld_coefficient_mJ_per_K2_per_mol_of_atoms": 0.46, "density_g_per_cm3": 7.4, "volume_Å3_per_atom": 14.69, "magnetic_order": "none", "dimensions_of_bonding": 3, "is_polar": false, "nearest_neighbours_Å": {"Zn–Zn": 2.44, "Cu–Zn": 2.47, "Zn–Ga": 2.48}, "neighbours": {"Cu": "10 Zn (8 at 2.47 to 2.64 and 2 at 3.21 Å)", "Zn1": "4 Cu (2 at 2.49 and 2 at 3.21 Å), 1 Ga at 2.65 Å and 8 Zn (4 at 2.65 to 2.70 and 4 at 3.21 to 3.24 Å)", "Zn2": "6 Zn at 2.44 to 2.78 Å, 1 Ga at 2.48 Å and 2 Cu at 2.64 Å", "Zn3": "2 Cu at 2.47 and 2.50 Å, 6 Zn at 2.58 to 2.78 Å and 1 Ga at 2.72 Å", "Ga": "8 Zn (2 at 2.48, 2 at 2.65 and 4 at 2.72 Å)"}, "shortest_distances_of_other_pairs_Å": {"Cu–Cu": 3.36, "Cu–Ga": 3.96}, "lowest_mixture_of_other_formulas": [{"formula": "CuZn7", "space_group": "P-6m2", "share_of_atoms": 0.571, "formation_energy_eV_per_atom": -0.048, "structure_is_from": "Alexandria"}, {"formula": "Cu17Zn35", "space_group": "P1", "share_of_atoms": 0.338, "formation_energy_eV_per_atom": -0.115, "structure_is_from": "the Materials Project"}, {"formula": "Ga", "share_of_atoms": 0.091}], "energy_above_that_mixture_meV_per_atom": 121}, "structure": {"cell": {"a": 6.332, "b": 11.645, "c": 4.694, "beta": 110.97}, "sites": [["Cu", "4g", 0, 0.2988, 0], ["Zn", "4h", 0, 0.2276, 0.5], ["Zn", "4i", 0.4193, 0, 0.7218], ["Zn", "8j", 0.2108, 0.1152, 0.1744], ["Ga", "2c", 0, 0, 0.5]], "relaxed_in": "r²SCAN", "before_relaxation": {"source": "a calculated one from the Alexandria database", "space_group": "C2/m", "cell": {"a": 6.816, "b": 11.719, "c": 4.705, "beta": 115.12}, "sites": [["Cu", "4g", 0, 0.3019, 0], ["Zn", "4h", 0, 0.2244, 0.5], ["Zn", "4i", 0.4175, 0, 0.7081], ["Zn", "8j", 0.2118, 0.1156, 0.1527], ["Ga", "2c", 0, 0, 0.5]]}}, "notes_on_the_results": {"notes": ["No lower state came from starting with parallel spins."]}, "run_times": {"relaxation_and_ground_state": ["The learned potential PET-MAD, first guess at the structure, which DFT may not use (11 atoms): 14 s on 4 vCPUs (AMD EPYC).", "r²SCAN single point, 2 runs (11 atoms): 18 s (192 k-points, light settings) and 27 s (60 k-points, spin-polarised) on 4 vCPUs (Intel Xeon).", "r²SCAN single point, 3 runs (11 atoms): from 12 s to 18 s (both of those: 192 k-points, spin-polarised, light settings) on 16 vCPUs (Intel Xeon), summing to 47 s.", "r²SCAN relaxation, 2 runs (11 atoms, 6 steps): 9 s (240 k-points) and 39 s (576 k-points) on 16 vCPUs.", "r²SCAN single point with band energies (11 atoms, 270 k-points, bands at 398 k-points): 33 s on 16 vCPUs (Intel Xeon).", "Together these used 38 vCPU-minutes."]}}